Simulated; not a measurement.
{"material": "amorphous Si₇₉B₂₁ oxynitride with 20% N", "nominal_atomic_percent": {"B": 7.71, "N": 12.65, "O": 50.62, "Si": 29.02}, "how_its_cells_were_made": "The learned potential PET-MAD-S 1.6 cooled 6 melts of about 98 atoms (starting temperature 4100 to 4500 K) at 110 to 120 K/ps, with its pressure corrected to DFT's, to 45% of their starting temperature, and then to 300 K in a few ps. VASP, in r²SCAN+rVV10 without spin, then relaxed each glass's atoms and volume at 0 K. Springs kept the hot anions from pairing. So fast a quench leaves more disorder than a real glass has, and the composition may really crystallise or unmix.", "cell": "Number 5 of 6. One cell's values scatter about the glass's.", "atoms_in_the_cell": {"B": 8, "N": 12, "O": 50, "Si": 28}, "structure": {"method": "A learned potential's quench, last relaxed in r²SCAN+rVV10 by our DFT code.", "cubic_cell_side_angstrom": 10.785, "positions_angstrom": {"B": [[3.72, 3.2, 0.56], [2.32, 7.36, 10.2], [2.36, 5.98, 3.22], [9.21, 6.16, 4.47], [10.32, 2.6, 6.62], [2.55, 0.99, 10.46], [9.56, 4.61, 0.45], [3.64, 7.7, 1.62]], "N": [[9.35, 5.74, 10.4], [3.9, 9.01, 2.2], [0.15, 4.12, 0.7], [7.41, 8.5, 4.66], [8.28, 9.21, 2.44], [3.2, 10.49, 10.75], [3.57, 6.55, 2.6], [4.77, 7.92, 4.65], [4.94, 9.21, 8.85], [3.52, 7.65, 0.2], [1.27, 6.41, 10.38], [5.72, 10.0, 6.3]], "O": [[1.41, 5.21, 6.86], [7.43, 3.93, 3.66], [8.08, 5.86, 5.18], [10.18, 10.76, 0.96], [9.9, 3.43, 3.05], [9.59, 10.09, 4.68], [8.26, 5.7, 7.83], [1.71, 2.99, 2.88], [0.84, 2.62, 7.0], [2.32, 6.0, 4.6], [10.44, 5.89, 4.96], [5.44, 5.34, 4.51], [7.7, 3.36, 8.72], [0.86, 10.35, 6.26], [7.22, 0.45, 4.36], [0.65, 0.87, 3.94], [3.34, 2.09, 10.63], [2.93, 4.33, 0.54], [7.41, 2.04, 2.11], [6.04, 7.47, 7.01], [9.52, 3.67, 6.86], [8.13, 9.65, 10.57], [8.45, 4.13, 1.1], [7.7, 9.06, 8.05], [1.22, 1.14, 10.16], [2.36, 9.22, 4.43], [3.16, 9.16, 6.89], [9.4, 1.92, 10.17], [3.31, 3.32, 7.06], [2.82, 0.75, 2.42], [6.35, 6.94, 2.65], [9.65, 7.65, 9.04], [6.89, 3.98, 6.31], [9.01, 6.72, 3.22], [6.93, 7.13, 9.52], [1.65, 3.99, 9.11], [2.23, 8.36, 9.23], [6.62, 1.9, 10.48], [1.25, 5.45, 2.6], [10.08, 10.43, 9.08], [3.8, 0.79, 7.43], [5.33, 0.53, 1.54], [4.63, 10.61, 4.08], [1.06, 7.71, 6.18], [9.83, 1.51, 5.98], [4.92, 3.14, 1.26], [10.21, 8.16, 0.75], [7.78, 0.69, 8.56], [5.28, 1.87, 5.63], [2.82, 1.78, 4.98]], "Si": [[6.9, 4.77, 4.91], [10.47, 0.69, 10.29], [5.0, 6.61, 3.59], [9.2, 9.44, 1.02], [5.77, 0.42, 5.09], [0.53, 3.98, 2.37], [8.08, 4.16, 7.39], [1.82, 3.81, 7.52], [8.43, 6.51, 9.19], [10.66, 0.33, 5.24], [3.59, 9.04, 9.93], [8.48, 10.07, 9.02], [6.35, 8.21, 8.44], [10.46, 7.06, 10.37], [8.14, 9.92, 4.04], [2.05, 1.57, 3.57], [1.84, 9.1, 5.98], [6.05, 8.41, 5.68], [7.89, 1.99, 9.52], [6.05, 1.92, 1.19], [1.51, 4.7, 10.56], [3.78, 1.97, 6.28], [8.34, 3.33, 2.5], [7.7, 7.72, 3.14], [4.41, 10.05, 7.4], [3.86, 10.61, 1.55], [1.09, 6.2, 5.64], [3.89, 9.16, 3.91]]}}, "density": {"method": "The volume that VASP's r²SCAN+rVV10 gave after the learned potential's quench.", "known_error": "It was 4% from the measured density (root mean square) in 45 oxide glasses and dense films.", "g_per_cm3": 2.44}, "thermal_conductivity": {"method": "Calculated by the harmonic theory of Allen and Feldman, in r²SCAN+rVV10 without spin, by our plane-wave PAW DFT code. That relaxed the cell's atoms again at its volume, to 0.003 eV/Å, and found its force constants by perturbation theory, at 500 eV and Γ. They were interpolated to 4×4×4 wavevectors, with the long-ranged forces of the Born charges. A mode's diffusivity sums its couplings to the others by the heat flux, and we gave that sum's delta function a Gaussian's standard deviation of 1.8 meV, which is four spacings of the lower half of the modes. The modes have Bose–Einstein statistics, and the structure is frozen at every temperature. Anharmonicity, the long free paths of sound waves, any electrons' heat and a film's interfaces are left out.", "known_error": "It usually reads low, and it failed its check on films. For about 55 bulk oxide glasses at room temperature, it gave a median 0.8 of the measured value, and 0.65 to 1.1 for eight in ten. About a quarter of those were measured as diffusivities, which we multiplied by our own heat capacities. For 19 oxide and nitride films the median was 0.8 too, but that range was 0.5 to 1.6, and it predicted the changes between one laboratory's films no better than assuming none. In–Zn and In–Ga–Zn oxides read 0.45 to 0.75, and no oxide of Hf or Zr could be checked. Other temperatures are nearly unchecked, and the cold values can be much lower still, as Si₃N₄'s was at 100 K.", "at_300_k_w_per_m_k": 0.925, "along_x_y_and_z_at_300_k_w_per_m_k": [1.02, 0.959, 0.801], "by_temperature_w_per_m_k": {"100 K": 0.406, "150 K": 0.597, "200 K": 0.738, "250 K": 0.844, "300 K": 0.925, "400 K": 1.04, "500 K": 1.11, "600 K": 1.16}}, "dielectric_response": {"method": "Perturbation theory in r²SCAN+rVV10 by our DFT code, on a shifted 2×2×2 mesh, with the ions' part from the harmonic modes at Γ. One soft mode can dominate that part in a cell.", "known_error": "These weren't themselves checked against measurements. In 356 oxide cells both constants were a median 2% above those of a method in VASP, whose static constant erred by about 25% against measured oxides. That one was 1.6 to 1.8 times too high for five of nine films with much La or Zr, and only 0.4 to 0.6 of the four highest measured constants, those of Nb₂O₅, SrTa₂O₆, LaLuO₃ and a bismuth borate.", "electronic_dielectric_constant": 2.5, "static_dielectric_constant": 4.48, "mean_born_charges_e": {"B": 2.18, "N": -1.99, "O": -1.67, "Si": 3.2}}, "run_times": ["r²SCAN+rVV10 relaxation, perturbation theory with a field and Allen–Feldman sums in our DFT code (98 atoms): 360 s on 16 vCPUs (AMD EPYC)."]}